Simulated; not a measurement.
{"property": "binding energies and charge levels of a defect pair", "host": "4H-SiC", "formula": "SiC", "space_group": "P6_3mc", "defect": "Ga on a site of Si next to O on a site of C", "symbol": "Ga_Si–O_C", "method": "The defects' values and the gaps are calculated by DFT, and not measured. The main ones are the hybrid HSE06's, with r²SCAN's beside them where those were obtained. The program is the DFT code, a plane-wave PAW code, at 420 eV, with one mean-value k-point in each supercell. In every functional the cell is held at r²SCAN's lattice, and the host's sites and the distances between them are r²SCAN's. At each charge r²SCAN relaxed many starts in the small cell (sites, bonds made or broken, spins and random moves), and the best of those in the main cell. HSE06 then relaxed the best few at the charges that might be stable, with further starts where a carrier might settle on one atom. In the main cell the lowest states' energies add r²SCAN's change from that k-point to a 2×2×2 mesh. Charged cells have Kumagai and Oba's correction (Phys. Rev. B 89, 195205), by our own code, with the static permittivity. Band edges are the perfect crystal's in the same functional, a hybrid's from a coarse mesh plus r²SCAN's change to a fine one, and they aren't shifted to the measured gap. As a check of the size, r²SCAN's lowest structures were relaxed again in the large cell. There is no spin–orbit coupling, dispersion term or vibrational energy. Each run's spin is collinear and fixed. Open shells with no net spin were tried only on dangling bonds in a covalent crystal, or where some moments had turned over by themselves. Holes on separate anions were mostly tried only with parallel spins, so their net spin is undecided.", "known_error": "Against 60 measured levels of pairs, most of them in Si and none a deep one in an oxide, this method's HSE06 missed by 0.09 eV on average and by at most 0.42, so close levels or spins may be in the wrong order, and 14 of the 60 came out metastable or at or beyond a band's edge. Against 18 measured binding energies HSE06 missed by 0.21 eV on average and by at most 0.74, nearly always binding too strongly. Other functionals' values weren't checked against measurements. Levels in wide-gap oxides and nitrides are probably less sure, since they move with the share of exact exchange. The large cell moved about 95% of r²SCAN's levels and bindings by 0.09 eV or less, though it tends to move a layered host's further. Searching 61 defects again, with three times the random moves, found a lower state in HSE06 for 5 of them, by 0.2 to 0.5 eV, and at 7 of 183 stable charges.", "definitions": "The two parts are nearest neighbours of their kinds of site, and an interstitial lies beside its partner or on an atom beside it. A binding energy is the separate parts' energy less the pair's, so it's positive where they attract. At a fixed charge the parts share it in the cheapest way that their counted states allow, which may leave a hole (h⁺) or an electron (e⁻) to the crystal. At a given Fermi level each has its own stable charge, and electrons come and go at that level. A neutral defect is the lowest of its neutral state and its charged ones with their carriers given to the crystal, at the band's edge or self-trapped. Each charge has the lowest sites, shape and spin that were found for it, so a level may join states on unlike sites. Levels are thermodynamic. Stable charges, structures and unlabelled values are HSE06's. A level at or just beyond an edge is of a localised state, and may lie inside the real gap, above all where HSE06's is too narrow. Another functional's values are for the same charges, from its own valence band, and may lie outside its own gap. They're left out where no such state was obtained in it, or its lowest isn't counted. A state isn't counted if a carrier has over 30% of its weight spread on the far half of the atoms, so shallow, hydrogen-like levels are missing, and such a donor or acceptor shows as charged across the gap. Nor is one in which the host breaks down at an extreme charge, by joining its anions with more holes than the parts bring or by further atoms leaving their sites, though most that have a milder charge's shape do count, as do most pairs with v_O at +2. Such states weren't searched in full. A state's energy is its cell's less the perfect cell's, with its electrons exchanged at the valence band's top and no reservoir for its atoms. Its nearest atoms are in Å from its middle. An atom's moment is the spin in its share of the cell, which can be a neighbour's dangling bond's. A small v is a vacancy.", "notes_with_values_in_HSE06_unless_they_name_another_method": [], "band_gap_eV": {"HSE06": 3.14, "r2SCAN": 2.6}, "binding_energies": {"at_fixed_charge": [{"reaction": "Ga_Si(-1) + O_C(+2) → Ga_Si–O_C(+1)", "binding_eV": {"HSE06": 1.85, "r2SCAN": 1.82, "r2SCAN_in_the_large_cell": 1.81}}, {"reaction": "Ga_Si(-1) + O_C(+1) → Ga_Si–O_C(0)", "binding_eV": {"HSE06": 1.19, "r2SCAN": 1.18, "r2SCAN_in_the_large_cell": 1.19}}, {"reaction": "Ga_Si(-1) + O_C(0) → Ga_Si–O_C(-1)", "binding_eV": {"HSE06": 0.58, "r2SCAN": 0.64, "r2SCAN_in_the_large_cell": 0.68}}], "by_fermi_level_in_HSE06": [{"fermi_level": "the valence band's top", "reaction": "Ga_Si(0) + O_C(+2) + e⁻ → Ga_Si–O_C(+1)", "binding_eV": {"HSE06": 1.62}}, {"fermi_level": "mid-gap", "reaction": "Ga_Si(-1) + O_C(+2) → Ga_Si–O_C(+1)", "binding_eV": {"HSE06": 1.85}}, {"fermi_level": "the conduction band's bottom", "reaction": "Ga_Si(-1) + O_C(0) → Ga_Si–O_C(-1)", "binding_eV": {"HSE06": 0.58}}], "between_neutral_defects_in_HSE06": {"binding_eV": {"HSE06": 3.3}, "with_their_carriers_in_the_crystal": []}, "further_apart_in_r2SCAN": {"charge": 1, "about": "Some pairings beyond nearest neighbours, on the nearest pair's kinds of site, each relaxed once at its spin, with no search. A negative energy means that it's bound more strongly.", "pairings": [{"sites_apart_Å": 3.61, "energy_above_the_nearest_pair_eV": {"r2SCAN": 1.05}}, {"sites_apart_Å": 3.62, "energy_above_the_nearest_pair_eV": {"r2SCAN": 1.05}}]}}, "stable_charges_in_HSE06": [1, 0, -1], "charge_transition_levels": [{"transition": "(+1/0)", "above_valence_band_eV": {"HSE06": 2.77, "r2SCAN": 2.32, "r2SCAN_in_the_large_cell": 2.3}, "below_conduction_band_in_HSE06_eV": 0.37}, {"transition": "(0/-1)", "above_valence_band_eV": {"HSE06": 2.95, "r2SCAN": 2.51, "r2SCAN_in_the_large_cell": 2.47}, "below_conduction_band_in_HSE06_eV": 0.19}], "parts_alone": {"Ga_Si": {"stable_charges_in_HSE06": [0, -1], "charge_transition_levels": [{"transition": "(0/-1)", "above_valence_band_eV": {"HSE06": 0.23, "r2SCAN": 0.11}, "below_conduction_band_in_HSE06_eV": 2.91}]}, "O_C": {"stable_charges_in_HSE06": [2, 1, 0], "charge_transition_levels": [{"transition": "(+2/+1)", "above_valence_band_eV": {"HSE06": 2.12, "r2SCAN": 1.69, "r2SCAN_in_the_large_cell": 1.68}, "below_conduction_band_in_HSE06_eV": 1.02}, {"transition": "(+1/0)", "above_valence_band_eV": {"HSE06": 2.33, "r2SCAN": 1.97, "r2SCAN_in_the_large_cell": 1.96}, "below_conduction_band_in_HSE06_eV": 0.81}]}}, "states": [{"method": "HSE06, with r²SCAN's change to the finer mesh in its energy", "charge": 1, "stable_for_fermi_levels_eV": [0.0, 2.77], "net_spin_μB": 0, "structure": "One Ga lies on a 4-fold site of Si, with 3 C at 1.94 Å and 1 O at 2.30 Å. One O lies on a 4-fold site of C, with 3 Si at 1.90 to 1.91 Å and 1 Ga at 2.30 Å. Those two atoms are 2.30 Å apart.", "energy_eV": {"HSE06": -3463.555}, "of_which_Kumagai_Oba_correction_eV": 0.195, "nearest_atoms": ["Ga 0.00 0.00 -1.15", "O 0.00 0.00 1.15", "Si 0.00 1.85 1.61", "Si 1.60 -0.92 1.61", "Si -1.60 -0.93 1.61", "C 0.00 1.88 -1.61", "C 1.63 -0.94 -1.61", "C -1.63 -0.95 -1.61"], "next_state_found": {"method": "HSE06, with r²SCAN's change to the finer mesh in its energy", "higher_by_eV": {"HSE06": 0.05}, "net_spin_μB": 0, "structure": "One O lies on a 4-fold site of C, with 3 Si at 1.90 to 1.92 Å and 1 Ga at 2.30 Å. One Ga lies on a 4-fold site of Si, with 3 C at 1.94 to 1.95 Å and 1 O at 2.30 Å. Those two atoms are 2.30 Å apart."}}, {"method": "HSE06, with r²SCAN's change to the finer mesh in its energy", "charge": 0, "stable_for_fermi_levels_eV": [2.77, 2.95], "net_spin_μB": 1, "structure": "One O lies 0.37 Å from a 4-fold site of C, with 2 Si at 1.76 Å and 1 Ga at 2.14 Å. One Ga lies on a 4-fold site of Si, with 3 C at 1.96 Å and 1 O at 2.14 Å. Those two atoms are 2.14 Å apart. Its largest moments, in μB, are 0.37 on Si and 0.10 on O.", "energy_eV": {"HSE06": -3460.784}, "of_which_Kumagai_Oba_correction_eV": 0, "nearest_atoms": ["O -0.15 0.97 -0.44", "Ga 0.15 -0.97 0.44", "Si -1.46 1.81 0.37", "Si 0.09 0.92 -2.19", "C 1.78 -1.79 -0.27", "C -1.48 -1.80 -0.27", "C 0.16 -0.85 2.40", "Si 1.91 1.90 0.51"], "next_state_found": {"method": "HSE06, with r²SCAN's change to the finer mesh in its energy", "higher_by_eV": {"HSE06": 0.05}, "net_spin_μB": 1, "structure": "One Ga lies on a 4-fold site of Si, with 3 C at 1.95 Å and 1 O at 2.26 Å. One O lies on a 4-fold site of C, with 3 Si at 1.89 to 1.94 Å and 1 Ga at 2.26 Å. Those two atoms are 2.26 Å apart. Its largest moments, in μB, are 0.10 on Si."}}, {"method": "HSE06, with r²SCAN's change to the finer mesh in its energy", "charge": -1, "stable_for_fermi_levels_eV": [2.95, 3.14], "net_spin_μB": 0, "structure": "One O lies 0.73 Å from a 4-fold site of C, with 2 Si at 1.67 Å and 1 Ga at 2.25 Å. One Ga lies on a 4-fold site of Si, with 3 C at 1.98 to 2.08 Å and 1 O at 2.25 Å. Those two atoms are 2.25 Å apart.", "energy_eV": {"HSE06": -3457.839}, "of_which_Kumagai_Oba_correction_eV": 0.133, "nearest_atoms": ["O -0.35 0.92 -0.55", "Ga 0.35 -0.92 0.55", "Si 0.10 0.79 -2.16", "Si -1.45 1.69 0.43", "C 1.87 -1.95 -0.17", "C 0.23 -1.02 2.54", "C -1.35 -1.88 -0.15", "Si 1.83 1.50 0.62", "C -1.38 -0.16 -2.72", "C -2.95 0.76 -0.14"], "next_state_found": {"method": "HSE06, with r²SCAN's change to the finer mesh in its energy", "higher_by_eV": {"HSE06": 0.06}, "net_spin_μB": 0, "structure": "One O lies 0.34 Å from a 4-fold site of C, with 2 Si at 1.75 Å and 1 Ga at 2.11 Å. One Ga lies on a 4-fold site of Si, with 3 C at 1.96 Å and 1 O at 2.11 Å. Those two atoms are 2.11 Å apart. Of the host's other atoms, these have drawn together: Si–Si from 3.08 to 2.52 Å, Si–Si from 3.08 to 2.52 Å and Si–Si from 3.08 to 2.51 Å."}}], "search": {"charges_tried": [-3, -2, -1, 0, 1, 2, 3], "r2SCAN_relaxations_in_the_small_cell": 405, "r2SCAN_relaxations_in_the_main_cell": 27, "HSE06_relaxations": 14}, "host_crystal": {"lattice": "relaxed in r²SCAN", "primitive_cell_Å": ["3.0775 0.0000 0.0000", "-1.5388 2.6652 0.0000", "0.0000 0.0000 10.0765"], "atoms_Å": ["Si 0.0000 0.0000 10.0762", "Si 0.0000 0.0000 5.0380", "Si 0.0000 1.7768 2.5194", "Si 1.5388 0.8884 7.5577", "C 0.0000 0.0000 1.8885", "C 0.0000 0.0000 6.9268", "C 0.0000 1.7768 4.4143", "C 1.5388 0.8884 9.4526"], "static_permittivity_in_r2SCAN_xx_yy_zz": [9.7, 9.7, 10.4], "supercells": {"small": {"atoms": 96, "nearest_image_Å": 10.7}, "main": {"atoms": 160, "nearest_image_Å": 12.3, "matrix": [[0, 4, 0], [2, -1, -1], [-5, -2, 0]], "k_point": [0.188, 0.145, 0.25]}, "large": {"atoms": 320, "nearest_image_Å": 15.9}}}, "run_times": ["search of many r²SCAN relaxations, four at a time, in the small cell, 11 runs (96 atoms): 655 to 1,132 s each on 16 vCPUs (AMD EPYC).", "r²SCAN relaxation, in the main cell, 30 runs: 28 to 150 s each on 8 vCPUs (AMD EPYC, Intel Xeon).", "HSE06 band edges, in the primitive cell (8 atoms): 8 s on 32 vCPUs (AMD EPYC).", "r²SCAN band edges, in the primitive cell, 2 runs (8 atoms): 6 to 10 s each on 32 vCPUs (AMD EPYC).", "HSE06 relaxation, in the main cell, 15 runs: 5 to 11 s each on one H100.", "r²SCAN single point, in the main cell on 2×2×2 k-points, 22 runs: 33 to 118 s each on 16 vCPUs (AMD EPYC, Intel Xeon).", "r²SCAN single point, in the main cell, 9 runs: 23 to 62 s each on 8 vCPUs (AMD EPYC).", "r²SCAN relaxation, in the large cell: 31 s on 32 vCPUs (AMD EPYC).", "r²SCAN relaxation, in the large cell, 3 runs: 4 to 7 s each on one H100."]}